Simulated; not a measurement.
{"formula": "Hf5Ga2C3", "space_group": "R-3m", "property": "relaxed structure and formation energy", "method": {"name": "r²SCAN", "program": "dft", "known_error": "On alloys and other crystals with few anions or none in our tests, it missed measured formation enthalpies by 0.05 eV per atom and volumes by 1.5% on average. Its competing phases and elements may have used any of our builds. Put on one zero, their energies agreed within 0.13 meV per atom in nine of ten, but about one magnetic run in fifty ended in another state."}, "notes": ["A learned potential took the relaxation's first steps, and DFT finished it. No distortion of lower symmetry was looked for, except any that an order of spins or orbitals brings, so the crystal may be unstable against one.", "The values with spin–orbit coupling rest on a further run, with no atom moved. All the others leave it out.", "The hull is built from a list of measured and predicted phases of these elements, in the same method. Most of those were relaxed by a learned potential and then loosely by DFT, which in a few left the potential's cell as it was.", "In our tests the cohesive energies of 22 transition metals missed by 0.4 eV per atom on average, and a compound carries its elements' errors in proportion.", "The states at the Fermi level are averaged over about 0.1 eV.", "A label such as Hf1 counts that element's sites, in the structure's order.", "Our list of phases has no other structure of this formula, so none was compared."], "values": {"formation_energy_eV_per_atom": -0.91, "energy_above_hull_meV_per_atom": 9, "cohesive_energy_eV_per_atom": 6.94, "band_gap_eV": 0.0, "states_at_fermi_level_per_eV_per_atom": 0.23, "unenhanced_sommerfeld_coefficient_mJ_per_K2_per_mol_of_atoms": 0.54, "density_g_per_cm3": 11.45, "volume_Å3_per_atom": 15.49, "magnetic_order": "none", "formation_energy_with_spin_orbit_eV_per_atom": -0.911, "band_gap_with_spin_orbit_eV": 0.0, "states_at_fermi_level_with_spin_orbit_per_eV_per_atom": 0.23, "dimensions_of_bonding": 3, "is_polar": false, "nearest_neighbours_Å": {"Hf–C": 2.23, "Hf–Ga": 2.93}, "neighbours": {"Hf1": "6 C at 2.35 Å and 12 Hf (6 at 3.18 and 6 at 3.29 Å) [HfC₆ octahedron]", "Hf2": "3 C at 2.27 Å, 3 Ga at 2.93 Å and 9 Hf (3 at 3.13 and 6 at 3.29 Å)", "Hf3": "3 C at 2.23 Å, 3 Ga at 2.94 Å and 9 Hf (3 at 3.18 and 6 at 3.29 Å)", "Ga": "6 Hf (3 at 2.93 and 3 at 2.94 Å) and 6 Ga at 3.29 Å [anticuboctahedron]", "C1": "6 Hf at 2.27 Å [CHf₆ octahedron]", "C2": "6 Hf (3 at 2.23 and 3 at 2.35 Å) [CHf₆ octahedron, angles 88 to 95°]"}, "lowest_mixture_of_other_formulas": [{"formula": "Hf3GaC2", "space_group": "P6_3/mmc", "share_of_atoms": 0.9, "formation_energy_eV_per_atom": -0.954, "structure_is_from": "Alexandria"}, {"formula": "HfGa", "space_group": "I4_1/amd", "share_of_atoms": 0.1, "formation_energy_eV_per_atom": -0.604, "structure_is_by_analogy": true}], "energy_above_that_mixture_meV_per_atom": 9}, "structure": {"cell": {"a": 3.287, "c": 49.672}, "sites": [["Hf", "3a", 0, 0, 0], ["Hf", "6c", 0, 0, 0.1918], ["Hf", "6c", 0, 0, 0.2819], ["Ga", "6c", 0, 0, 0.0967], ["C", "3b", 0, 0, 0.5], ["C", "6c", 0, 0, 0.3613]], "relaxed_in": "r²SCAN", "before_relaxation": {"source": "a calculated one, made by putting other elements into a structure from the Materials Project or the Crystallography Open Database and relaxing it with the learned potential PET-OMat", "space_group": "R-3m", "cell": {"a": 3.29, "c": 50.19}, "sites": [["Hf", "3a", 0, 0, 0], ["Hf", "6c", 0, 0, 0.1915], ["Hf", "6c", 0, 0, 0.2823], ["Ga", "6c", 0, 0, 0.0965], ["C", "3b", 0, 0, 0.5], ["C", "6c", 0, 0, 0.3609]]}}, "notes_on_the_results": {"notes": ["Through its 6 C, Hf1 shares edges with 12 Hf, and corners with 6 Hf (Hf–C–Hf 175°). Through their 3 C, Hf2 and Hf3 each share edges with 3 Hf, and corners with 9 Hf (Hf–C–Hf 93 to 180°). That count leaves out Ga.", "The formation energy is relative to hcp Hf, α-Ga and graphite.", "The HfGa in the mixture lies 29 meV per atom below a measured form, which is in space group Pbcm (COD 1522450).", "No lower state came from starting with parallel spins."]}, "run_times": {"relaxation_and_ground_state": ["The learned potential PET-MAD, first guess at the structure, which DFT may not use (10 atoms): 17 s on 4 vCPUs (AMD EPYC).", "r²SCAN single point, 5 runs (10 atoms): from 5 s (256 k-points, light settings) to 33 s (625 k-points) on 4 vCPUs, summing to 70 s.", "r²SCAN relaxation (10 atoms, 242 k-points, 5 steps): 18 s on 4 vCPUs (Intel Xeon 6975P-C).", "r²SCAN single point with band energies (10 atoms, 361 k-points, bands at 165 k-points): 13 s on 4 vCPUs (AMD EPYC 9R45).", "r²SCAN single point with density of states (10 atoms, 169 k-points, 1,352-point k-mesh for the density of states): 19 s on 4 vCPUs (Intel Xeon 6975P-C).", "r²SCAN+SOC single point with density of states (10 atoms, 169 k-points, 1,352-point k-mesh for the density of states): 3 s on one H100 GPU.", "Together these used 9.1 vCPU-minutes and 3 s of an H100."]}}